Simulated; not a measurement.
{"formula": "Mg4SiS6", "space_group": "Cc", "property": "band gap under pressure", "method": {"name": "r²SCAN, from cells of slightly less and more volume with the shape and atoms relaxed, at 0 K", "program": "dft", "known_error": "In our tests of r²SCAN on nine mostly stiff crystals without moments, the gap's dE/d ln V was on average 1.0 eV from the measured one and its dE/dP 7 meV per GPa, though a soft crystal's error per GPa can be many times that."}, "notes": ["The remaining notes are on the crystal's structure and ground state.", "The gap in r²SCAN is typically 20 to 30% too narrow, by our tests."], "caution": "Some of these results are doubtful; see the notes after them.", "values": {"gap_slope_with_pressure_meV_per_GPa": 7.0, "gap_slope_with_log_volume_eV": -0.29, "least_direct_gap_slope_with_log_volume_eV": -0.29, "hydrostatic_bulk_modulus_GPa": 40.7}, "structure": {"cell": {"a": 12.115, "b": 6.878, "c": 12.183, "beta": 110.7}, "sites": [["Mg", "4a", 0, 0.0857, 0], ["Mg", "4a", 0.1338, 0.3139, 0.3487], ["Mg", "4a", 0.3211, 0.385, 0.6918], ["Mg", "4a", 0.3477, 0.1105, 0.0028], ["Si", "4a", 0.0698, 0.2233, 0.7528], ["S", "4a", 0.1182, 0.472, 0.6771], ["S", "4a", 0.1373, 0.032, 0.206], ["S", "4a", 0.1434, 0.2693, 0.9368], ["S", "4a", 0.3236, 0.2433, 0.5073], ["S", "4a", 0.3843, 0.2693, 0.1959], ["S", "4a", 0.4514, 0.277, 0.8871]], "relaxed_in": "r²SCAN", "starting_structure": "a calculated one from the Alexandria database"}, "ground_state": {"method": "r²SCAN", "program": "dft", "energy_above_hull_meV_per_atom": 44, "band_gap_eV": 3.32, "magnetic_order": "none"}, "notes_on_the_results": {"notes": ["With 2% less and more volume (steps of 0.02 in ln V), and the shape and atoms relaxed, the pressure changes by +0.86 and −0.77 GPa, which is a bulk modulus of 40.7 GPa. Each 1% of volume changes a by 0.31%, b by 0.38% and c by 0.30%, and the angles too.", "The r²SCAN gap changes by +10 meV when squeezed and by −2 meV when stretched, so dE/d ln V is −0.29 eV and dE/dP is 7.0 meV per GPa. The two sides differ, so that slope is rough.", "The gap stays direct, so the least direct gap has nearly the same slope.", "A slope of under 1 eV in the volume is within the method's error, so even its sign is unsure."]}, "run_times": {"this_property": ["r²SCAN relaxation in a fixed cell, 9 runs (22 atoms, 100 k-points): from 19 s (4 steps) to 95 s (5 steps) on 16 vCPUs, summing to 8.2 min.", "r²SCAN single point with band energies, 3 runs (22 atoms, 24 k-points, bands at 32 k-points): 14 to 19 s each on 16 vCPUs (Intel Xeon), summing to 49 s.", "Together these used 2.4 vCPU-hours."]}}